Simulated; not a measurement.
{"formula": "Ag6TaVS8", "space_group": "P-4m2", "property": "phonon spectrum", "method": {"name": "harmonic phonons by finite displacements in r²SCAN+rVV10", "program": "The DFT code for the forces and phonopy 4.13 for the interpolation, with our own scripts for the force constants and sums", "known_error": "In our tests of r²SCAN on insulators without moments, the highest optical frequency at Γ, without any longitudinal shift, was typically 1.3% from the measured one (91 crystals) and the entropy at 298 K 1.2% (62), with nine in ten within about 6 and 4%, but one soft polar mode was 30% too low."}, "notes": ["The force constants are from frozen waves at 6 distinct wavevectors, on a superlattice that is at least 11 Å across.", "The LO–TO splitting is from Born charges and ε∞ found by perturbation theory with r²SCAN.", "The optical frequencies at Γ are without the shift of the longitudinal modes.", "The sums over the modes are given whether or not the crystal survives to each temperature, and leave out anharmonicity and thermal expansion.", "An instability between the calculated wavevectors could be missed, as could a weak one to a uniform strain.", "The Debye temperature is that of a Debye spectrum with the same mean frequency, and can lie far from the usual one, which rests on the sound waves.", "The dispersion's lines are in the reciprocal axes of the conventional cell, and run from Γ up to the wave that doubles the primitive cell. A point with * is interpolated, which is least sure for the lowest branches, and can make a real mode imaginary. At ζ = 0 the longitudinal modes have their shift for that direction.", "The values leave out spin–orbit coupling.", "The remaining notes are on the crystal's structure and ground state.", "r²SCAN+rVV10 puts Cu's and Ag's filled d levels too high, so such a compound's gap is typically 0.6 to 1.1 eV too narrow, and can close."], "structure": {"cell": {"a": 8.437, "c": 5.973}, "sites": [["Ag", "1a", 0, 0, 0], ["Ag", "1b", 0.5, 0.5, 0], ["Ag", "4i", 0.2479, 0.2479, 0.5], ["Ta", "1c", 0.5, 0.5, 0.5], ["V", "1d", 0, 0, 0.5], ["S", "4j", 0.2159, 0, 0.2827], ["S", "4k", 0.2738, 0.5, 0.2752]], "relaxed_in": "r²SCAN+rVV10", "starting_structure": "a calculated one from the Open Quantum Materials Database"}, "values": {"has_imaginary_modes": false, "highest_frequency_cm-1": 407, "optical_frequencies_at_gamma_cm-1": [12, 36, 36, 36, 36, 39, 39, 64, 64, 91, 94, 98, 98, 106, 117, 118, 118, 128, 144, 150, 150, 211, 224, 224, 242, 242, 242, 264, 264, 264, 273, 273, 295, 295, 296, 298, 298, 361, 373, 374, 374, 396, 398, 401, 401], "highest_longitudinal_frequency_at_gamma_cm-1": 406, "frequencies_at_zone_boundary_cm-1": {"A": [12, 12, 35, 35, 37, 39, 39, 41, 61, 64, 64, 66, 85, 94, 100, 100, 111, 116, 119, 119, 119, 153, 153, 153, 213, 213, 220, 237, 237, 244, 268, 268, 268, 270, 271, 294, 294, 294, 299, 299, 361, 375, 375, 377, 396, 404, 404, 404], "M": [16, 18, 18, 20, 37, 38, 38, 40, 42, 42, 64, 64, 93, 98, 98, 104, 106, 107, 118, 118, 128, 143, 150, 150, 215, 222, 222, 239, 243, 243, 263, 263, 265, 273, 273, 295, 295, 296, 297, 297, 361, 371, 375, 375, 396, 396, 402, 402], "Z": [17, 17, 18, 19, 19, 38, 38, 42, 63, 66, 66, 67, 86, 90, 99, 99, 108, 111, 119, 119, 128, 153, 153, 155, 215, 215, 217, 235, 235, 246, 266, 269, 269, 270, 270, 294, 295, 295, 300, 300, 361, 374, 374, 379, 396, 404, 404, 407], "X": [20, 23, 28, 30, 36, 37, 40, 40, 42, 47, 48, 53, 94, 94, 99, 103, 106, 112, 114, 121, 128, 143, 150, 151, 214, 224, 224, 239, 241, 242, 264, 265, 265, 273, 274, 295, 295, 296, 298, 298, 361, 372, 374, 380, 396, 397, 399, 407], "R": [23, 28, 28, 31, 31, 33, 48, 49, 52, 55, 63, 67, 88, 94, 101, 103, 105, 111, 116, 122, 125, 153, 153, 154, 215, 215, 219, 234, 235, 244, 268, 269, 270, 270, 271, 294, 295, 295, 299, 300, 361, 374, 377, 378, 396, 402, 406, 406]}, "dispersion_cm-1": {"(ζ, 0, 0)": {"ζ = 0": [0, 0, 0, 12, 36, 36, 36, 36, 39, 39, 64, 64, 91, 94, 98, 98, 106, 117, 118, 119, 128, 144, 150, 151, 211, 224, 224, 242, 242, 242, 264, 264, 265, 273, 273, 295, 295, 296, 298, 298, 361, 373, 374, 380, 396, 398, 401, 406], "ζ = 1/4*": [11, 20, 21, 28, 30, 36, 37, 38, 38, 41, 58, 61, 93, 94, 98, 100, 106, 114, 117, 120, 128, 144, 150, 151, 213, 224, 224, 240, 241, 242, 264, 264, 265, 273, 273, 295, 295, 296, 298, 298, 361, 372, 374, 380, 396, 398, 400, 406], "ζ = 1/2": [20, 23, 28, 30, 36, 37, 40, 40, 42, 47, 48, 53, 94, 94, 99, 103, 106, 112, 114, 121, 128, 143, 150, 151, 214, 224, 224, 239, 241, 242, 264, 265, 265, 273, 274, 295, 295, 296, 298, 298, 361, 372, 374, 380, 396, 397, 399, 407]}, "(ζ, ζ, 0)": {"ζ = 0": [0, 0, 0, 12, 36, 36, 36, 36, 39, 39, 64, 64, 91, 94, 98, 98, 106, 117, 118, 119, 128, 144, 150, 151, 211, 224, 224, 242, 242, 242, 264, 264, 265, 273, 273, 295, 295, 296, 298, 298, 361, 373, 374, 380, 396, 398, 401, 406], "ζ = 1/4*": [13, 14, 24, 29, 36, 37, 37, 38, 42, 43, 50, 64, 94, 94, 98, 102, 106, 111, 118, 119, 128, 143, 150, 150, 213, 223, 224, 240, 242, 242, 264, 264, 265, 273, 273, 295, 295, 296, 298, 298, 361, 372, 375, 378, 396, 397, 402, 404], "ζ = 1/2": [16, 18, 18, 20, 37, 38, 38, 40, 42, 42, 64, 64, 93, 98, 98, 104, 106, 107, 118, 118, 128, 143, 150, 150, 215, 222, 222, 239, 243, 243, 263, 263, 265, 273, 273, 295, 295, 296, 297, 297, 361, 371, 375, 375, 396, 396, 402, 402]}, "(0, 0, ζ)": {"ζ = 0": [0, 0, 0, 12, 36, 36, 36, 36, 39, 39, 64, 64, 91, 95, 98, 98, 106, 117, 118, 118, 128, 145, 150, 150, 211, 224, 224, 242, 242, 242, 264, 264, 264, 273, 273, 295, 295, 296, 298, 298, 361, 374, 374, 377, 396, 401, 401, 405], "ζ = 1/4*": [13, 13, 15, 30, 30, 37, 37, 39, 44, 52, 65, 65, 90, 96, 98, 98, 100, 118, 119, 119, 128, 149, 152, 152, 214, 219, 219, 238, 238, 244, 265, 267, 267, 271, 272, 295, 297, 297, 297, 297, 361, 374, 374, 378, 396, 402, 402, 406], "ζ = 1/2": [17, 17, 18, 19, 19, 38, 38, 42, 63, 66, 66, 67, 86, 90, 99, 99, 108, 111, 119, 119, 128, 153, 153, 155, 215, 215, 217, 235, 235, 246, 266, 269, 269, 270, 270, 294, 295, 295, 300, 300, 361, 374, 374, 379, 396, 404, 404, 407]}}, "density_of_states": {"bin_width_cm-1": 25, "percent_of_modes": [4, 15, 6, 7, 10, 3, 5, 0, 6, 6, 10, 10, 0, 0, 5, 6, 5]}, "mean_frequency_cm-1": 191, "mean_frequency_by_element_cm-1": {"Ag": 84, "Ta": 150, "V": 285, "S": 265}, "debye_temperature_of_the_mean_frequency_K": 367, "widest_gap_cm-1": 61, "branch_groups": [{"branches": 12, "range_cm-1": [0, 67], "kinetic_energy_percent": {"Ag": 79, "S": 14}}, {"branches": 9, "range_cm-1": [85, 128], "kinetic_energy_percent": {"Ag": 73, "Ta": 19}}, {"branches": 3, "range_cm-1": [143, 155], "kinetic_energy_percent": {"S": 42, "V": 36, "Ag": 21}}, {"branches": 3, "range_cm-1": [211, 224], "kinetic_energy_percent": {"S": 88, "Ag": 11}}, {"branches": 3, "range_cm-1": [234, 246], "kinetic_energy_percent": {"S": 88, "Ag": 12}}, {"branches": 5, "range_cm-1": [263, 273], "kinetic_energy_percent": {"S": 92}}, {"branches": 5, "range_cm-1": [294, 300], "kinetic_energy_percent": {"S": 94}}, {"branches": 1, "range_cm-1": [361, 361], "kinetic_energy_percent": {"S": 99}}, {"branches": 3, "range_cm-1": [371, 380], "kinetic_energy_percent": {"S": 80, "Ta": 18}}, {"branches": 4, "range_cm-1": [396, 407], "kinetic_energy_percent": {"S": 58, "V": 41}}], "zero_point_energy_meV_per_atom": 35.6, "vibrational_free_energy_meV_per_atom": {"50 K": 34, "100 K": 28, "200 K": 6, "298 K": -27, "600 K": -168, "1000 K": -415}, "vibrational_entropy_J_per_K_mol_atoms": {"50 K": 7.4, "100 K": 15.2, "200 K": 27.4, "298 K": 36.1, "600 K": 52.6, "1000 K": 65.2}, "isochoric_heat_capacity_J_per_K_mol_atoms": {"50 K": 8.5, "100 K": 14.4, "200 K": 20.5, "298 K": 22.7, "600 K": 24.3, "1000 K": 24.7}, "isochoric_specific_heat_at_298_K_J_per_g_K": 0.32, "mean_on_site_force_constant_N_per_m": {"Ag": 69, "Ta": 383, "V": 298, "S": 150}, "rms_displacement_along_one_axis_at_298_K_Å": {"Ag": 0.194, "Ta": 0.113, "V": 0.114, "S": 0.15}, "rms_displacement_along_one_axis_at_0_K_Å": {"Ag": 0.055, "Ta": 0.034, "V": 0.043, "S": 0.055}, "rms_displacement_by_axis_at_298_K_Å": {"Ag": {"c": 0.194, "perpendicular to c": 0.194}, "Ta": {"c": 0.111, "perpendicular to c": 0.114}, "V": {"c": 0.114, "perpendicular to c": 0.113}, "S": {"c": 0.149, "perpendicular to c": 0.15}}}, "ground_state": {"method": "r²SCAN+rVV10", "program": "dft", "energy_above_hull_meV_per_atom": 46, "magnetic_order": "none"}, "notes_on_the_results": {"notes": ["The zone's boundary is listed only where a wave doubles the cell. The softest mode there has 86% of its kinetic energy on Ag and 14% on S. Ag moves furthest."]}, "run_times": {"this_property": ["r²SCAN+rVV10 single point (16 atoms, 64 k-points): 34 s on 4 vCPUs (AMD EPYC).", "r²SCAN+rVV10 single point, 70 runs: from 11 s (16 atoms, 64 k-points) to 45 s (32 atoms, 32 k-points) on 16 vCPUs (AMD EPYC), summing to 36 min.", "r²SCAN DFPT permittivity and Born charges with their ground state (16 atoms, 54 k-points, further k-points of its own for the field's response): 21 s on 16 vCPUs (AMD EPYC).", "phonopy, phonon spectrum and thermal properties from given force constants (16 atoms): 4 s on 4 vCPUs (Intel Xeon).", "phonopy, phonon density of states from given force constants (16 atoms): 1 s on 4 vCPUs (Intel Xeon).", "phonopy, phonon dispersion from given force constants (16 atoms): 2 s on 4 vCPUs (Intel Xeon).", "Together these used 9.8 vCPU-hours."]}}